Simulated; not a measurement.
{"step": "Al(CH3CH(CH2)CH3)3I* → Al(CH3CH(CH2)CH3)3* + I*", "abbreviations": {"CH3CH(CH2)CH3": "isobutyl, C4H9"}, "face": "θ-CuAl₂(101)", "about": "Part of a network of reactions for the thermal atomic layer deposition of CuAl2 on itself. The slab was cut from the crystal at rev-vdW-DF2's lattice (a = 6.044, c = 4.870 Å), and is 6.3 Å thick, with its lowest 42% of atoms held and Al and Cu outermost. In rev-vdW-DF2 its surface energy is 20% above that of the lowest face that was tried, (001), at chemical potentials midway between those of the film's equilibria with its two neighbouring solids. In rev-vdW-DF2's tests of this slab with Cl, CO and an adatom, a finer k-mesh than the energies' moved an energy of adsorption by up to 0.03 eV (2.5%), a wider cell (where the site was the same) by 0.01 eV (1.1%), and more held layers by 0.11 eV (10.4%), where the percentages are of those energies' mean size. By rev-vdW-DF2's static energies this ending would take up more Al even at the film's Al-poor limit, so a lone fragment here binds to a face that would probably be partly covered. The film is taken to be this form of the crystal, though it may grow in another, or be amorphous.", "method": "Plane-wave PAW DFT in our DFT code. rev-vdW-DF2 made the structures and vibrations, from starts that learned potentials proposed, and r²SCAN+rVV10, optB88-vdW and RPBE are single points on those structures. optB88-vdW is close kin to rev-vdW-DF2, so their agreement shows little, and RPBE has no dispersion, so it binds large fragments too weakly. A star marks what is adsorbed. Each fragment is alone in its cell on a clean face, where a film that grows is crowded and rough. Energies are electronic, with no zero-point energy unless they say so. The slab is Al64Cu32, with its lowest 40 atoms held, in a cell of 1.88 nm² by 27.5 Å, with a dipole correction. Its k-mesh is 2×2 shifted for structures and 2×2 shifted for energies, which are extrapolated from a Gaussian smearing of 0.2 eV. Each energy had a search for lower electronic states. rev-vdW-DF2's also tested for a magnet, and the other methods have spin only where it found one. Wavenumbers are with the slab held still, so by the reduced mass the stretch of a bond to one of its atoms is too low, by up to about half where that atom is much the lighter. Reactants and products are each at their lowest found, and apart, from runs that aren't among those timed here. For a metal complex that any cycle doses, a whole silane, H2, O2, O3 and N2O, that is only among the forms in which it lands from the gas. Atoms count as bonded within 1.22 times the sum of their covalent radii plus 0.1 Å, and hollows of different stacking aren't told apart.", "search": "The learned potential PET-MAD began 18 scans and 40 guesses with the bonds half made, and refined the lowest, which it also tried at 24 other places. Another learned potential climbed from 32 copies of the lowest tops. DFT tried 4 of the lowest paths, and a lower one may exist. Moves between sites and conformers are taken to be faster than the step. One calculator jumped between all these structures, which is the likely cause of any warning on its trajectory's energy.", "known_errors": ["Against 15 barriers of small molecules on Ru, Rh, Ir and NiAl, derived from measurements (three are those of functionals that match molecular beams, one of them RPBE), the mean absolute error was 0.41 eV (46% of the mean size) in rev-vdW-DF2, 0.50 (55%) in r²SCAN+rVV10, 0.35 (39%) in optB88-vdW and 0.16 (18%) in RPBE. On average rev-vdW-DF2 put the 7 from the gas 0.56 eV (77%) too low, the 5 splittings on the surface 0.29 eV (31%) too low and the 3 recombinations 0.28 eV (22%) too high. In rev-vdW-DF2, 29 differences between them of over 0.2 eV (0.87 on average) were 58% off, and 86% had the right sign. So rev-vdW-DF2 missed our pass mark (0.2 eV and 25%, with differences under 50% off and 85% right in sign). RPBE met it. Trends between faces are barely tested. No measured case had a halogen, a precursor or a large ligand, or was on Mo or a silicide.", "In all 26 whole reactions that were checked against tabulated enthalpies (of metal halides, carbonyls and RuO₄), all four methods put the way from the gaseous precursor to the film too far uphill, by a mean 1.6 to 1.9 eV a molecule (47% to 57% of the mean size). Their spread doesn't show this error, and how it's shared among the steps is unknown.", "A random 162 steps were searched again on PET-MAD alone, about three times as hard and from another seed. In rev-vdW-DF2 its top was over 0.1 eV lower (about 14% of a typical barrier) in 24, and that much higher in 11. Only 10 of the lower ones were converged saddles that lead to the products, and those were at most 0.5 eV lower.", "As a test of the program alone, VASP made r²SCAN+rVV10 single points on the same structures for 1099 steps of smaller fragments without spin. Its barriers differed from our DFT code's by a mean 0.004 eV (0.6% of their mean size), and by at most 0.03."], "outcome": "In DFT a rough band between a minimum of the reactants and one of the products showed no saddle above both, so the top is the highest minimum on it.", "top_above_the_reactants_eV": {"rev-vdW-DF2": 0.13, "r²SCAN+rVV10": 0.16, "optB88-vdW": 0.12, "RPBE": -0.05, "range": "0.21 eV, 183% of their mean size (0.04 eV without RPBE)"}, "reaction_energy_eV": {"rev-vdW-DF2": -0.27, "r²SCAN+rVV10": -0.28, "optB88-vdW": -0.23, "RPBE": -0.11, "range": "0.17 eV, 76% of their mean size (0.05 eV without RPBE)", "signs": "agree"}, "rates": {"about": "By transition-state theory, at kT/h over the highest in free energy of the top and the two sides, with no tunnelling, diffusion or count of equivalent paths. Where two fragments meet, a constant is per site, and is to be multiplied by both coverages. The adsorbate's atoms vibrate harmonically on a rigid slab, with imaginary modes and those under 50 cm⁻¹ raised to that, which understates the entropy of what is loosely bound.", "°C": [200, 300, 400], "forward": {"rev-vdW-DF2_zero_point_change_to_the_top_eV": -0.01, "rev-vdW-DF2_prefactor_over_the_top_at_300_°C_per_s": "5.2e+13", "log10_rate_constant_per_s": {"rev-vdW-DF2": [12.3, 12.6, 12.9], "r²SCAN+rVV10": [12.0, 12.4, 12.7], "optB88-vdW": [12.4, 12.7, 13.0], "RPBE": [13.0, 13.1, 13.1], "range": [1.0, 0.7, 0.4], "range_without_RPBE": [0.4, 0.3, 0.3]}}, "backward": {"rev-vdW-DF2_zero_point_change_to_the_top_eV": 0.03, "rev-vdW-DF2_prefactor_over_the_top_at_300_°C_per_s": "2.1e+13", "log10_rate_constant_per_s": {"rev-vdW-DF2": [8.6, 9.5, 10.1], "r²SCAN+rVV10": [8.2, 9.2, 9.9], "optB88-vdW": [9.1, 9.9, 10.5], "RPBE": [11.0, 11.4, 11.6], "range": [2.8, 2.2, 1.7], "range_without_RPBE": [0.9, 0.7, 0.6]}}}, "in_rev-vdW-DF2": {"apart": {"Al(CH3CH(CH2)CH3)3I*": "I to 1 Al and 1 Cu", "Al(CH3CH(CH2)CH3)3*": "Al to 1 Al and 1 Cu", "I*": "I to 1 Al and 1 Cu"}, "along_the_path": {"before": {"eV_against_the_top_on_the_structures_mesh": -0.13, "parting_Al1–I41_Å": 2.99, "bonded": "I to 1 Al and 1 Cu"}, "top": {"eV_against_the_top_on_the_structures_mesh": 0.0, "parting_Al1–I41_Å": 4.86, "bonded": "I to 1 Al and 1 Cu"}, "after": {"eV_against_the_top_on_the_structures_mesh": 0.0, "parting_Al1–I41_Å": 4.86, "bonded": "I to 1 Al and 1 Cu"}}, "at_the_top": {"bonds_to_the_slab_Å": {"I41–Al(s)": [2.65], "I41–Cu(s)": [2.75]}, "own_bonds_Å": {"Al1–C2": 1.98, "C2–C5": 1.54, "C5–C7": 1.53, "C5–C11": 1.53, "Al1–C15": 1.99, "C15–C18": 1.53, "C18–C20": 1.53, "C18–C24": 1.53, "Al1–C28": 1.98, "C28–C31": 1.55, "C31–C33": 1.53, "C31–C37": 1.53}, "bader_charge_e": -0.69, "bader_charges_e": {"Al1": 2.21, "C2": -0.69, "C5": 0.09, "C7": 0.02, "C11": 0.02, "C15": -0.68, "C18": 0.09, "C20": 0.02, "C24": 0.02, "C28": -0.68, "C31": 0.08, "C33": 0.03, "C37": 0.01, "I41": -0.58}, "work_function_eV": {"clean": 4.58, "with_it": 4.37}, "d_band_centre_of_the_bonded_atoms_when_clean_eV": -3.3, "largest_move_of_a_slab_atom_Å": 0.18, "wavenumbers_cm-1": "19 22 25 27 36 40 45 52 54 57 67 69 79 80 99 113 115 120 171 196 219 241 247 252 265 272 280 304 338 354 363 375 381 404 419 476 520 586 611 657 676 722 790 794 807 894 895 898 924 930 935 936 942 952 975 987 992 1004 1037 1054 1139 1141 1143 1157 1159 1163 1181 1182 1186 1282 1298 1299 1300 1308 1308 1341 1344 1347 1352 1360 1364 1372 1381 1393 1420 1426 1428 1433 1434 1437 1444 1445 1446 1450 1450 1451 2754 2772 2837 2866 2877 2883 2894 2907 2909 2911 2913 2919 2920 2927 2948 2953 2972 2973 2978 2982 2982 2987 2989 2992 2993 2995 3004", "structure_Å": "Al1 0.00 0.00 4.42; C2 1.64 -1.08 4.64; H3 2.47 -0.34 4.65; H4 1.65 -1.51 5.66; C5 1.95 -2.19 3.62; H6 1.84 -1.77 2.60; C7 3.39 -2.69 3.76; H8 3.56 -3.12 4.76; H9 3.62 -3.48 3.02; H10 4.12 -1.88 3.61; C11 0.97 -3.35 3.76; H12 1.17 -4.14 3.02; H13 -0.07 -3.03 3.63; H14 1.06 -3.81 4.76; C15 -1.20 -0.35 2.87; H16 -0.71 -1.12 2.25; H17 -1.06 0.61 2.32; C18 -2.71 -0.64 2.96; H19 -3.11 -0.69 1.92; C20 -3.46 0.48 3.67; H21 -3.16 0.55 4.73; H22 -3.27 1.46 3.20; H23 -4.55 0.31 3.64; C24 -2.98 -2.00 3.60; H25 -2.47 -2.81 3.05; H26 -4.06 -2.22 3.61; H27 -2.62 -2.02 4.64; C28 -0.19 1.66 5.47; H29 -1.21 2.08 5.38; H30 -0.03 1.48 6.55; C31 0.82 2.73 4.99; H32 1.85 2.35 5.15; C33 0.69 4.04 5.78; H34 0.82 3.86 6.86; H35 1.43 4.78 5.46; H36 -0.31 4.47 5.64; C37 0.66 3.01 3.49; H38 1.34 3.79 3.14; H39 -0.37 3.33 3.26; H40 0.87 2.11 2.88; I41 4.13 1.25 2.17; Cu(s) 3.99 -0.04 -0.26; Al(s) 4.04 2.66 -0.07"}}, "notes": ["Al(CH3CH(CH2)CH3)3* is taken as it lands from the gas, with no full bond from its Al to the slab. A form with one may be much lower, and may be the one in which it lands on another face.", "Whatever has over nine atoms other than H is in a wider cell than the rest. Each energy is taken against its own cell's clean slab.", "In RPBE the top lies below the reactants or the products, so the barrier is only the rise to the higher of those."], "run_times": ["a search for a fragment's poses with the learned potential PET-MAD (137 atoms): 1,539 s on 16 vCPUs (AMD EPYC).", "a search for a step's saddles with the learned potential PET-MAD (137 atoms): 2,210 s on 16 vCPUs (Intel Xeon).", "rev-vdW-DF2 search for a saddle and its ends in our DFT code, with the learned potential PET-MAD choosing the steps (137 atoms): 3,328 s on 16 vCPUs (AMD EPYC).", "rev-vdW-DF2 relaxation of a slab in our DFT code (96 atoms): 142 s on 16 vCPUs (Intel Xeon).", "rev-vdW-DF2 single point on a slab in our DFT code, with a search for lower electronic states, 3 runs (96 to 137 atoms): 43 to 326 s each on 16 vCPUs (AMD EPYC, Intel Xeon).", "r²SCAN+rVV10 single point on a slab in our DFT code, with a search for lower electronic states, 2 runs (96 to 137 atoms): 154 to 172 s each on 16 vCPUs (AMD EPYC).", "optB88-vdW single point on a slab in our DFT code, with a search for lower electronic states, 2 runs (96 to 137 atoms): 51 s each on 16 vCPUs (AMD EPYC, Intel Xeon).", "RPBE single point on a slab in our DFT code, with a search for lower electronic states, 2 runs (96 to 137 atoms): 25 to 114 s each on 16 vCPUs (AMD EPYC, Intel Xeon).", "searches for saddles and their ends with a learned potential, and not DFT (137 atoms): 9 s on one shared H100.", "rev-vdW-DF2 force constants of an adsorbate by finite differences in our DFT code, 7 runs (137 atoms): 938 to 2,535 s each on 16 vCPUs (AMD EPYC, Intel Xeon)."]}